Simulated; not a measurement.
{"formula": "Rb2PbO3", "space_group": "Pnma", "property": "point defect", "of": {"defect": "interstitial Pb"}, "method": {"name": "r²SCAN supercell at one k-point, searched from several starting structures in PBEsol, corrected for its size, and set against HSE06's band edges", "program": "VASP 6.6.1, with our DFT code for the band edges and the permittivity, and pydefect 0.10.1 for the correction"}, "notes": ["Charges from +4 to 0 were calculated, in a supercell of 48 atoms whose images lie 9.6 Å apart. There, at one mean-value k-point, away from Γ, VASP relaxed seven defect structures with PBEsol, and then, with r²SCAN, the best at each charge that the defect held. A relaxation stops, often at its first step in the second functional, once it is predicted to gain under 4 meV more in the first or 8 meV in the second, and that gain is counted. One that runs out of steps may have up to 50 meV left. The size correction (after Kumagai and Oba) uses a static permittivity of 7.5 to 12.8 by axis.", "Only its likeliest places were calculated, so a lower one may have been missed. Only the nearest neighbours are listed, so longer bonds may be left out.", "The remaining notes are on the crystal's structure and ground state.", "The gap in r²SCAN is typically 20 to 30% too narrow, by our tests."], "caution": "Some of these results are doubtful; see the notes after them.", "structure": {"cell": {"a": 6.061, "b": 10.911, "c": 7.392}, "sites": [["Rb", "8d", 0.2346, 0.087, 0.1076], ["Pb", "4c", 0.2657, 0.25, 0.6571], ["O", "4c", 0.3376, 0.25, 0.3885], ["O", "8d", 0.0068, 0.1201, 0.7289]], "relaxed_in": "r²SCAN", "starting_structure": "a measured one from the Crystallography Open Database"}, "values": {"stable_charges": null, "transition_levels": null, "formation_energy_with_fermi_level_at_valence_band_top_eV": null, "formation_energy_with_fermi_level_in_mid_gap_eV": null}, "ground_state": {"method": "r²SCAN", "program": "our DFT code", "energy_above_hull_meV_per_atom": 0, "magnetic_order": "none"}, "notes_on_the_results": {"notes": ["The band edges are HSE06's, by our DFT code, 2.7 eV apart. Aligned by the mean electrostatic potential, HSE06's valence-band top lies 0.64 eV below r²SCAN's, and its conduction-band bottom 0.24 eV above r²SCAN's, whose gap is 1.85 eV with the supercell's settings. These values leave out spin–orbit coupling, which hardly changes the ground state's gap. Unless it is said below, a deep level stays put while those edges move, so its depth changes by that edge's shift.", "The defect's levels aren't settled, since at a charge of +4, +2 and +1 the whole cell rearranged. Started from the same rearrangement, the perfect supercell gains nothing that matters in PBEsol, so the rearrangement is the defect's own, and reaches too far for this cell.", "The study goes on without counting those runs of the defect, so none of the numbers below is settled. That leaves no calculated state at a charge of +4, +2 and +1, though one there may be stable. It may lie far lower, so any formation energy below may be far too high, and any charge beyond those that were calculated is a guess. The states that are counted give no level in the gap.", "At a charge of 0, it has 3 O at 2.10 to 2.38 Å, and 2 O atoms have moved 1.4 to 1.6 Å off their sites.", "Formation energy, not settled: 2.84 eV with the Fermi level in mid-gap (2.84 eV at the valence-band top and 2.84 eV at the conduction-band bottom), under the conditions of growth that favour the defect most, with a chemical potential, counted from the element at 0 K, of −1.67 eV for Pb, in equilibrium with solid Rb₂Pb₂O₃ from the Materials Project. Under the conditions that favour it least, it costs 0.10 eV more.", "At a charge of +4, +2, +1 and 0 at least one starting structure didn't settle, or rearranged the whole cell, and is left out. No run was made at a negative charge, since the search stops where PBEsol shows no level of the defect's own for more electrons, so such a state isn't ruled out.", "These further numbers aren't settled. States at a charge of +4, +2 and +1 aren't counted, since the whole cell rearranged. If they are counted, then by r²SCAN's own states, at +4, +2, +1 and 0, (+4/+2) lies 0.35 eV above the valence-band top, (+2/+1) lies 1.00 eV below the conduction-band bottom and (+1/0) lies 0.72 eV below the conduction-band bottom. The formation energy in mid-gap is then 1.82 eV, under the conditions of growth that favour the defect most."], "on_the_method": {"known_error": "This sort of defect wasn't checked systematically, but donors' levels deeper than 0.1 eV were 0.4 eV from measured ones on average, and anion vacancies' 0.6 eV; formation energies were 0.5 eV off for Schottky and Frenkel pairs, nearly all in halides, and a like calculation of neutral oxygen vacancies was 0.8 eV off."}}, "run_times": {"this_property": ["Our DFT code, r²SCAN single point (24 atoms, 24 k-points): 15 s on 4 vCPUs (Intel Xeon).", "Our DFT code, HSE06 single point with band energies (24 atoms, 24 k-points, bands at 1 k-point): 97 s on 16 vCPUs (AMD EPYC).", "Our DFT code, r²SCAN single point with band energies (24 atoms, 54 k-points, bands at 4 k-points): 31 s on 4 vCPUs (Intel Xeon).", "Our DFT code, r²SCAN DFPT Γ-point phonons, permittivity and Born charges with their ground state (24 atoms, 36 k-points, further k-points of its own for the field's response): 3.9 min on 16 vCPUs (Intel Xeon).", "pydefect, finite-size charge corrections, 8 runs: 2 to 4 s each on 4 vCPUs (Intel Xeon), summing to 24 s.", "Its runs, timed or not, include those on the perfect crystal, and any on an element, but not those behind its hull of competing phases."]}}